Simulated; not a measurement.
{"formula": "Bi4O4Se3", "space_group": "Amm2", "property": "pair of antisites", "of": {"defect": "O and Se on each other's sites", "charge": 0}, "method": {"name": "r²SCAN supercell, relaxed in a fixed cell", "program": "dft", "known_error": "It wasn't checked against measurement; in our tests larger cells changed it by up to 0.52 eV, and may change it by more where the two atoms aren't neighbours or leave their sites."}, "notes": ["Only the neutral defect was calculated, though in a crystal with a gap a charged one may cost less.", "An element's sites are numbered in the order in which the structure lists them.", "The values leave out spin–orbit coupling.", "The remaining notes are on the crystal's structure and ground state.", "The ground state's two gaps alone don't show whether spin–orbit coupling has inverted the bands.", "Without spin–orbit coupling, the gap in r²SCAN of a compound of Pb, Bi or Po can be far wider than the real one, as it is in PbTe and Bi₂Te₃.", "With spin–orbit coupling a gap in r²SCAN is usually too narrow, unless the bands are inverted, so it needn't be nearer the real one than the gap without."], "caution": "Some of these results are doubtful; see the notes after them.", "structure": {"cell": {"a": 8.379, "b": 3.923, "c": 13.282}, "sites": [["Bi", "2a", 0, 0, 0], ["Bi", "2b", 0.5, 0, 0.0165], ["Bi", "4c", 0.2324, 0, 0.6879], ["O", "2a", 0, 0, 0.5824], ["O", "2b", 0.5, 0, 0.612], ["O", "4c", 0.2402, 0, 0.0848], ["Se", "2a", 0, 0, 0.2969], ["Se", "4c", 0.3542, 0, 0.3516]], "relaxed_in": "r²SCAN", "starting_structure": "a calculated one, made by putting other elements into a structure from the Materials Project or the Crystallography Open Database and relaxing it with the learned potential PET-OMat"}, "values": {"energy_to_exchange_two_nearby_atoms_eV": null}, "ground_state": {"method": "r²SCAN", "program": "dft", "energy_above_hull_meV_per_atom": 49, "magnetic_order": "none"}, "notes_on_the_results": {"notes": ["Another defect let the crystal relax to a form that is 5 meV per atom lower, so the crystal is unstable at 0 K, and these numbers are for the undistorted form.", "Its energy isn't settled. Of the 24 atoms over 5.2 Å away, it moves 1 by more than the 0.5 Å that is allowed. The largest such move is Se's 0.64 Å, so the supercell may be too small for it, or the crystal unstable. In a supercell of 66 atoms that repeats every 11.8 Å, the calculation gave 1.33 eV for the exchange of O2–Se1 (5.24 Å). A lone swap's energy in this crystal may be very different, so nothing here counts as a value. A learned potential (PET-OMat) gave DFT its first guess."]}, "run_times": {"this_property": ["The learned potential PET-OMat, relaxations of a supercell with an antisite pair (66 atoms, 10 defect positions): 75 s on 16 vCPUs (Intel Xeon).", "r²SCAN relaxation in a fixed cell, 12 runs (66 atoms, 2×2×2 k-mesh): from 48 s (8 steps) to 1.8 min (10 steps) on 16 vCPUs (AMD EPYC), summing to 14 min.", "r²SCAN single point, 24 runs (66 atoms): from 34 s (2×2×2 k-mesh, spin-polarised) to 2.6 min (45 k-points) on 16 vCPUs (AMD EPYC), summing to 22 min.", "r²SCAN single point (11 atoms, 270 k-points): 32 s on 4 vCPUs (Intel Xeon 6975P-C).", "r²SCAN single point (11 atoms, 48 k-points): 12 s on 4 vCPUs (AMD EPYC).", "Together these used 9.9 vCPU-hours.", "Its runs, timed or not, include those on the perfect crystal."]}}